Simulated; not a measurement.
{"material": "amorphous ZrO₂", "defect": "V in place of Zr", "method": "These results are calculated by density functional theory, in the hybrid HSE06 unless a key names another functional. The film is modelled by 6 periodic cells, with no surface, which were chosen from 12 for a low energy and a wide gap. First the learned potential PET-MAD-S 1.6 quenched them from the melt at about 70 K/ps, with springs to keep hot anions from pairing. r²SCAN then aged each by keeping whichever of over 100 local disturbances lowered it, and r²SCAN+rVV10 relaxed it to zero stress. Plain r²SCAN then relaxed its atoms once more. Each site is a random Zr atom of a cell. The film only relaxes about the defect, and isn't melted or annealed with it, so an impurity that was there during growth may be bonded otherwise. Our plane-wave PAW DFT code relaxed each charge at fixed volume and spin, first in r²SCAN (500 eV) from distorted starts and from the neighbouring charges' structures, and then in HSE06 (450 eV) from the best of those, at Γ. Spin–orbit coupling and zero-point motion are left out. Charged cells have Kumagai and Oba's correction, and vertical levels that of Gake et al., both in our own code, with the film's dielectric constants from perturbation theory in r²SCAN, at Γ in one to three of its cells.", "known_error": "In our tests, mostly on vacancies, H and main-group guests in oxides and nitrides, a site's thermodynamic level in HSE06 moved by 0.05 eV in VASP at the same structures (root mean square), by 0.2 in a cell four times as large, and by 0.2 with 60% more starts, which moved a mean of six sites by 0.1. Most hardly moved, and a few by 1 eV or more. Those starts moved HSE06's vertical levels by 0.4 eV, and formation energies in both HSE06 and r²SCAN by 0.2, apart from two sites in Si₃N₄. Where we compared them, HSE06's gaps of such cells lay from about 1.5 eV under measured ones (SiO₂ and AlN) to about 1 over (Nb₂O₅), so whether a level near an edge is in a real film's gap isn't settled.", "check_against_measurements": "In HSE06, eleven vertical levels in amorphous oxides were 0.9 eV from measured absorption, photoemission and detrapping energies (root mean square), which misses our bar of 0.6, though an absorption also has the attraction that these leave out. The error in a change was 1.2 eV, against 2.1 for predicting none. HSE06's thermodynamic levels in two silicate glasses failed against redox potentials in melts: under 80% of pairs were in order, and changes were worse than predicting none. A melt compensates each charge and these cells don't, and the errors follow the defect's charge, by about 1 eV for each unit.", "definitions": "A level is the Fermi level at which two relaxed charges are equal in energy, whatever barrier lies between them. A vertical level keeps the atoms of its first charge, and has no attraction between electron and hole. Each method's edges are its own highest filled and lowest empty levels of the same cell with nothing added. They can be tail states, and they and the film's own traps can lie on the miscoordinated atoms that a fast quench leaves. U is the level at which a charge gains an electron less that at which it loses one. It is given only at sites where every carrier is on or beside the defect, and the spin on the V changes in both steps with no bond between anions made or broken, so its mean needn't be the difference of the mean levels. A carrier counts as spread if under about half of it lies in a sphere of 15 atoms' volume. So small a cell can't hold a shallow, hydrogen-like state. A state with no unpaired electron is spin-restricted. Each method has its own state of each charge, which is the lowest that it found, except that one with a spread carrier has to be 0.7 eV lower to count, and one with a carrier trapped elsewhere 0.5 eV. Charges that weren't tried can be lower, as the film itself can trap further carriers. A bond is any contact within 0.45 Å of the covalent radii's sum that no third atom bridges at over 80°. Formation energies have the Fermi level at the method's own valence edge, and exchange atoms with bcc V and ω-Zr. They leave out what the glass itself gained, where undoing the defect shows a gain. If the V held all the change, its formal valence would be the charge plus 4. An atom's spin or share is that in its Voronoi cell.", "charges_tried": ["+1", "0", "−1", "−2"], "site": "4 of 6", "place_angstrom": [5.41, 8.26, 4.19], "bonds_of_the_Zr_that_was_there_in_r2scan": "O at 2.09, O at 2.19, O at 2.21, O at 2.23, O at 2.25, O at 2.25, O at 2.30, O at 2.34, O at 2.35 Å", "the_host_cells_atoms_by_number_of_bonds_in_r2scan": {"O": {"2": 1, "3": 39, "4": 31, "5": 1}, "Zr": {"5": 1, "6": 10, "7": 18, "8": 6, "9": 1}}, "structure_before_relaxing_made_from_the_r2scan_host": {"lattice_angstrom": [[11.041, -0.107, 0.122], [-0.105, 10.782, 0.028], [0.122, 0.026, 10.953]], "positions_angstrom": {"O1": [5.51, 8.08, 8.32], "O2": [8.86, 9.59, 6.84], "O3": [7.61, 2.28, 3.08], "O4": [1.16, 2.98, 8.62], "O5": [11.15, 0.5, 3.02], "O6": [10.38, 8.75, 3.16], "O7": [1.52, 3.02, 2.98], "O8": [6.47, 6.99, 5.69], "O9": [3.62, 4.67, 4.07], "O10": [1.68, 5.75, 6.64], "O11": [10.13, 2.62, 3.97], "O12": [0.01, 10.02, 5.31], "O13": [8.97, 2.96, 6.81], "O14": [3.44, 6.19, 1.74], "O15": [5.95, 10.81, 1.0], "O16": [10.96, 1.45, 0.61], "O17": [1.36, 7.7, 2.43], "O18": [6.65, 10.37, 7.87], "O19": [3.98, 9.47, 10.57], "O20": [6.3, 4.5, 7.44], "O21": [0.98, 7.93, 10.6], "O22": [0.72, 5.46, 1.34], "O23": [4.55, 5.43, 10.55], "O24": [4.47, 9.23, 6.11], "O25": [5.47, 8.26, 1.84], "O26": [9.02, 11.32, 9.09], "O27": [6.74, 1.75, 6.03], "O28": [7.2, 5.17, 1.77], "O29": [3.93, 6.95, 5.13], "O30": [5.68, 6.32, 3.46], "O31": [2.52, 0.99, 10.52], "O32": [7.64, -1.32, 10.39], "O33": [5.76, 2.84, 0.75], "O34": [9.82, 8.29, 8.94], "O35": [1.56, 7.88, 5.03], "O36": [2.75, 9.08, 8.3], "O37": [1.91, 10.08, 1.52], "O38": [4.08, 3.5, 6.29], "O39": [7.22, 4.72, 9.86], "O40": [0.88, 5.55, 4.19], "O41": [8.94, 8.22, 0.98], "O42": [7.56, 8.13, 3.37], "O43": [6.88, 9.59, 5.28], "O44": [6.84, 4.45, 4.73], "O45": [9.06, 0.79, 5.12], "O46": [0.67, 7.89, 7.31], "O47": [8.34, 10.53, 2.71], "O48": [5.5, -0.41, 3.36], "O49": [9.83, 6.15, 10.54], "O50": [5.21, 0.97, 9.47], "O51": [3.99, 3.34, 8.91], "O52": [4.86, 1.91, 4.15], "O53": [9.47, 3.35, 9.7], "O54": [9.57, 6.08, 2.7], "O55": [1.84, 5.56, 9.3], "O56": [7.26, 2.23, 8.6], "O57": [9.19, 7.46, 5.36], "O58": [6.47, 7.07, 10.67], "O59": [8.13, 1.59, 0.54], "O60": [2.18, 0.72, 4.27], "O61": [10.13, 5.5, 7.65], "O62": [3.83, 1.21, 1.72], "O63": [4.37, 0.84, 7.04], "O64": [9.39, 4.86, 4.84], "O65": [3.43, 8.74, 3.34], "O66": [2.5, 3.34, 0.59], "O67": [1.54, 2.87, 5.88], "O68": [10.7, 0.94, 7.19], "O69": [9.55, 3.51, 1.63], "O70": [7.68, 6.7, 8.24], "O71": [0.52, 10.59, 9.18], "O72": [4.08, 5.98, 7.49], "Zr73": [10.72, 9.62, 7.65], "Zr74": [2.8, 7.58, 6.77], "Zr75": [7.3, 9.25, 1.59], "Zr76": [3.0, 2.78, 4.47], "Zr77": [8.45, 4.33, 8.25], "Zr78": [0.15, 6.69, 9.0], "Zr79": [5.44, 2.51, 7.7], "Zr80": [7.26, 0.61, 10.04], "Zr81": [8.38, 7.53, 10.12], "Zr82": [1.66, 1.44, 1.62], "Zr83": [7.89, 3.7, 0.48], "Zr84": [10.78, 4.38, 3.03], "Zr85": [10.85, 1.71, 9.5], "Zr86": [5.32, 11.05, 5.41], "Zr87": [4.04, 9.83, 1.67], "Zr88": [5.87, 1.57, 2.38], "Zr89": [5.1, 5.24, 5.52], "Zr90": [10.85, 6.29, 5.84], "Zr91": [1.23, 9.45, 3.61], "Zr92": [1.96, 9.71, 10.28], "Zr93": [7.88, 6.15, 3.91], "Zr94": [2.4, 4.1, 7.58], "Zr95": [9.0, 9.47, 4.52], "Zr96": [2.4, 5.25, 0.23], "Zr97": [5.48, 6.19, 1.32], "Zr98": [2.59, 6.54, 3.58], "Zr99": [8.26, 3.01, 4.91], "Zr100": [0.26, 1.38, 5.06], "Zr101": [9.49, 1.45, 2.2], "Zr102": [7.15, 8.35, 7.05], "Zr103": [4.1, 2.28, 10.67], "Zr104": [10.69, 7.28, 1.55], "Zr105": [8.44, 0.9, 7.16], "Zr106": [4.62, 9.93, 8.41], "Zr107": [5.67, 6.0, 8.92], "V108": [5.41, 8.26, 4.19]}}, "gap_in_hse06_ev": 4.98, "gap_in_r2scan_ev": 3.82, "levels": [{"charges": "+1/0", "above_valence_edge_in_hse06_ev": 1.3, "below_conduction_edge_in_hse06_ev": 3.68, "above_valence_edge_in_r2scan_ev": 1.12}, {"charges": "0/−1", "above_valence_edge_in_hse06_ev": 2.44, "below_conduction_edge_in_hse06_ev": 2.54, "above_valence_edge_in_r2scan_ev": 1.96}, {"charges": "−1/−2", "above_valence_edge_in_hse06_ev": 3.99, "below_conduction_edge_in_hse06_ev": 0.99, "above_valence_edge_in_r2scan_ev": 3.19}], "vertical_levels": [{"from_charge": "+1", "to_charge": "0", "above_valence_edge_in_hse06_ev": 2.43, "below_conduction_edge_in_hse06_ev": 2.54}, {"from_charge": "0", "to_charge": "+1", "above_valence_edge_in_hse06_ev": 0.2, "below_conduction_edge_in_hse06_ev": 4.78}, {"from_charge": "0", "to_charge": "−1", "above_valence_edge_in_hse06_ev": 3.56, "below_conduction_edge_in_hse06_ev": 1.41}, {"from_charge": "−1", "to_charge": "0", "above_valence_edge_in_hse06_ev": 1.36, "below_conduction_edge_in_hse06_ev": 3.61}, {"from_charge": "−1", "to_charge": "−2", "above_valence_edge_in_hse06_ev": 5.06, "below_conduction_edge_in_hse06_ev": -0.09, "notes_on_hse06": ["Here it lies within the conduction band."]}, {"from_charge": "−2", "to_charge": "−1", "above_valence_edge_in_hse06_ev": 2.93, "below_conduction_edge_in_hse06_ev": 2.05}], "u_by_charge_in_hse06_ev": {"0": 1.14, "−1": 1.55}, "states_in_hse06": [{"charge": "+1", "unpaired_electrons": 0, "lowest_of_the_charges_tried_at_fermi_levels": "below 1.30 eV", "formation_energy_in_r2scan_ev": 2.83, "correction_included_in_hse06_ev": 0.01, "bonds_of_the_added_V": "O at 1.73, O at 1.77, O at 1.89, O at 2.04, O at 2.07, O at 2.10, O at 2.41 Å", "unpaired_electrons_tried_in_either_method": [0], "starts": {"HSE06": 1, "r²SCAN": 7}, "largest_force_ev_per_angstrom": 0.039, "relaxed_positions_of_atoms_that_moved_over_0.15_angstrom": {"O1": [5.3, 8.07, 8.12], "O2": [8.67, 9.58, 6.64], "O8": [6.74, 6.77, 5.83], "O9": [3.73, 4.83, 4.14], "O21": [0.84, 8.01, 10.69], "O24": [3.48, 9.43, 6.46], "O27": [6.82, 1.88, 6.0], "O28": [7.01, 5.07, 1.66], "O29": [4.12, 7.12, 5.19], "O30": [5.76, 6.53, 3.53], "O32": [7.73, -1.3, 10.51], "O33": [5.81, 2.73, 0.65], "O36": [2.72, 8.77, 8.67], "O41": [8.78, 8.06, 1.16], "O42": [7.44, 8.35, 3.65], "O43": [5.77, 9.15, 5.39], "O48": [5.55, -0.28, 3.31], "O52": [4.66, 1.96, 4.1], "O57": [9.38, 7.48, 5.26], "O60": [2.39, 0.47, 4.44], "O63": [4.48, 0.82, 6.87], "O65": [3.67, 8.85, 3.54], "O70": [7.55, 6.85, 8.34], "Zr76": [2.98, 3.02, 4.46], "Zr79": [5.49, 2.45, 7.56], "Zr86": [4.18, 10.77, 5.05], "Zr89": [5.19, 5.31, 5.64], "Zr93": [7.98, 6.26, 4.18], "Zr95": [9.14, 9.52, 4.47], "Zr106": [4.49, 9.95, 8.3], "V108": [5.38, 8.19, 4.0]}}, {"charge": "0", "unpaired_electrons": 1, "carriers": "on or beside the defect", "lowest_of_the_charges_tried_at_fermi_levels": "above 1.30 eV and below 2.44 eV", "formation_energy_in_r2scan_ev": 3.95, "bonds_of_the_added_V": "O at 1.78, O at 1.83, O at 1.96, O at 2.05, O at 2.08, O at 2.17 Å", "atoms_with_most_spin": [{"atom": "V108", "spin": 0.99}], "unpaired_electrons_tried_in_either_method": [1], "starts": {"HSE06": 1, "r²SCAN": 12}, "largest_force_ev_per_angstrom": 0.03, "relaxed_positions_of_atoms_that_moved_over_0.15_angstrom": {"O1": [5.29, 8.12, 8.13], "O2": [8.71, 9.59, 6.66], "O8": [6.62, 6.96, 5.69], "O9": [3.71, 4.81, 4.12], "O21": [0.84, 8.0, 10.68], "O24": [3.45, 9.44, 6.42], "O25": [5.45, 8.28, 2.07], "O27": [6.83, 1.88, 6.01], "O28": [7.01, 5.01, 1.6], "O29": [4.07, 7.13, 5.11], "O30": [5.9, 6.35, 3.52], "O32": [7.74, -1.3, 10.52], "O33": [5.82, 2.68, 0.58], "O36": [2.72, 8.81, 8.65], "O41": [8.78, 8.05, 1.15], "O42": [7.57, 8.31, 3.63], "O43": [5.84, 9.27, 5.48], "O48": [5.6, -0.22, 3.29], "O52": [4.66, 1.98, 4.08], "O57": [9.38, 7.45, 5.29], "O60": [2.31, 0.73, 4.55], "O63": [4.48, 0.82, 6.84], "O65": [3.37, 9.27, 3.6], "O70": [7.53, 6.88, 8.3], "Zr76": [2.95, 2.99, 4.47], "Zr79": [5.48, 2.45, 7.54], "Zr86": [4.17, 10.75, 4.96], "Zr93": [8.07, 6.21, 4.16], "Zr95": [9.17, 9.51, 4.46], "Zr102": [7.03, 8.42, 7.1], "Zr106": [4.45, 9.97, 8.25], "V108": [5.71, 8.04, 4.21]}}, {"charge": "−1", "unpaired_electrons": 2, "carriers": "on or beside the defect", "lowest_of_the_charges_tried_at_fermi_levels": "above 2.44 eV and below 3.99 eV", "formation_energy_in_r2scan_ev": 5.91, "correction_included_in_hse06_ev": 0.15, "bonds_of_the_added_V": "O at 1.91, O at 2.01, O at 2.09, O at 2.09, O at 2.12, O at 2.16, O at 2.46 Å", "atoms_with_most_spin": [{"atom": "V108", "spin": 1.83}], "other_minima": [{"uncorrected_energy_over_this_in_hse06_ev": 0.46, "unpaired_electrons": 2}], "unpaired_electrons_tried_in_either_method": [0, 2], "starts": {"HSE06": 2, "r²SCAN": 15}, "largest_force_ev_per_angstrom": 0.016, "relaxed_positions_of_atoms_that_moved_over_0.15_angstrom": {"O1": [5.25, 8.11, 8.1], "O2": [8.71, 9.59, 6.68], "O17": [1.5, 7.75, 2.46], "O18": [6.65, 10.32, 8.05], "O21": [0.83, 8.0, 10.7], "O24": [3.4, 9.44, 6.41], "O25": [5.46, 8.26, 2.02], "O28": [7.04, 4.99, 1.56], "O30": [5.86, 6.27, 3.46], "O32": [7.74, -1.3, 10.54], "O33": [5.82, 2.69, 0.56], "O36": [2.7, 8.82, 8.66], "O41": [8.78, 8.06, 1.16], "O42": [7.56, 8.32, 3.64], "O43": [5.86, 9.43, 5.57], "O47": [8.49, 10.52, 2.69], "O48": [5.65, -0.21, 3.24], "O52": [4.69, 1.95, 4.09], "O57": [9.35, 7.45, 5.3], "O60": [2.31, 0.69, 4.51], "O63": [4.45, 0.83, 6.86], "O65": [3.48, 9.22, 3.63], "O70": [7.51, 6.91, 8.3], "Zr79": [5.48, 2.45, 7.55], "Zr86": [4.29, 10.72, 4.99], "Zr93": [7.99, 6.23, 4.15], "Zr95": [9.16, 9.5, 4.46], "Zr102": [6.98, 8.45, 7.04], "Zr106": [4.44, 9.97, 8.22], "V108": [5.56, 8.02, 4.16]}}, {"charge": "−2", "unpaired_electrons": 3, "carriers": "on or beside the defect", "lowest_of_the_charges_tried_at_fermi_levels": "above 3.99 eV", "formation_energy_in_r2scan_ev": 9.09, "correction_included_in_hse06_ev": 0.45, "bonds_of_the_added_V": "O at 1.99, O at 2.06, O at 2.07, O at 2.10, O at 2.13, O at 2.52 Å", "atoms_with_most_spin": [{"atom": "V108", "spin": 2.54}], "unpaired_electrons_tried_in_either_method": [1, 3], "starts": {"HSE06": 1, "r²SCAN": 16}, "largest_force_ev_per_angstrom": 0.02, "relaxed_positions_of_atoms_that_moved_over_0.15_angstrom": {"O1": [5.3, 8.07, 8.12], "O2": [8.73, 9.6, 6.69], "O8": [6.6, 6.88, 5.76], "O18": [6.69, 10.29, 8.13], "O21": [0.83, 8.02, 10.68], "O24": [3.45, 9.39, 6.39], "O28": [7.08, 5.03, 1.54], "O30": [5.88, 6.27, 3.42], "O32": [7.74, -1.3, 10.57], "O33": [5.81, 2.7, 0.59], "O36": [2.72, 8.81, 8.63], "O41": [8.78, 8.05, 1.17], "O42": [7.59, 8.32, 3.63], "O43": [5.96, 9.54, 5.7], "O48": [5.69, -0.27, 3.21], "O50": [5.14, 0.94, 9.33], "O52": [4.7, 1.89, 4.09], "O57": [9.34, 7.46, 5.31], "O60": [2.28, 0.71, 4.52], "O63": [4.45, 0.81, 6.86], "O65": [3.39, 9.28, 3.58], "O70": [7.56, 6.83, 8.31], "Zr75": [7.25, 9.31, 1.74], "Zr79": [5.47, 2.43, 7.55], "Zr86": [4.35, 10.64, 4.99], "Zr93": [7.95, 6.23, 4.11], "Zr95": [9.15, 9.5, 4.46], "Zr106": [4.48, 9.94, 8.2], "V108": [5.63, 8.03, 4.34]}}]}